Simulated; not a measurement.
{"guest": "O", "face": "W(110)", "about": "O in place of W, from the face inwards. That bears on whether it gathers at the face of a growing film of W, or is buried in it.", "method": "Plane-wave PAW DFT in VASP 6.6.1, with its usual datasets at 450 eV. rev-vdW-DF2 made the structures, from the proposals of the learned potential PET-MAD. RPBE, BEEF-vdW and r²SCAN+rVV10 are single points on those, with all lengths scaled to each one's own lattice. The face is an ideal one, in a small cell with no other defect, and energies are electronic unless they say otherwise. The slab is W48, 11.1 Å thick with its lowest 16 atoms held, in a cell of 0.57 nm² by 24.7 Å. Its k-mesh is 3×3 for structures and 5×5 for energies, which are extrapolated from a Gaussian smearing of 0.2 eV, and have a dipole correction. The slab's runs have no spin, and each state was tested for a magnet from one start in rev-vdW-DF2. Against rev-vdW-DF2's, lengths are +0.8% in RPBE, +0.5% in BEEF-vdW, -0.1% in r²SCAN+rVV10. The guest is counted from H2O less H2, in the gas, and the atom that it replaces from solid W.", "search": "One W atom was replaced in each of 3 of its planes. At each site, PET-MAD relaxed 32 starts up to 1.5 Å off the site, and DFT the lowest one or two that stayed within 2.4 Å of it and left the other atoms on theirs. Any structure in which whole planes of the film had slid was set aside, even if lower, since these values are for the unfaulted film. The guest may be lower between the atoms, on top of the face, or where a neighbour has filled the site, none of which is sought here, and nor is any barrier.", "known_errors": ["Our check against measurements, mostly quoted ones, had only lone atoms in pure metals, with no halogen and only two on a lattice site. It added the interstitials' zero-point energies. For the deepest H's energy against the enthalpy of solution in the bulk, in 14 cases (H), rev-vdW-DF2 was off by a mean 0.11 eV (24% of their mean size), and by 21% in the changes between them, which met our mark. The first figure is 42% in RPBE, 52% in BEEF-vdW and 23% in r²SCAN+rVV10. For the face's state against the deepest, beside the enthalpy of segregation, in 15 cases (C, S, Si and H), rev-vdW-DF2 was off by a mean 0.29 eV (23% of their mean size), and by 56% in the changes between them, which missed our mark. The first figure is 25% in RPBE, 25% in BEEF-vdW and 30% in r²SCAN+rVV10. Those on a lattice site were off by 0.70 eV (50%) and 0.75 eV (79%), against measurements that we had marked beforehand as weak.", "In random samples, the differences between a case's states and tops moved by a mean 0.01 eV (1% of their mean size) and at most 0.10 eV, in 174 cases, with two more k-points each way in rev-vdW-DF2. Lone atoms' formation energies then moved by a mean 0.01 eV (1% of their mean size) and at most 0.14 eV, in 171 cases. The Bader charges' grid wasn't tested.", "Our DFT code, a second code with its own datasets, differed on the energies between states and tops by a mean 0.02 eV (1% of their mean size) and at most 0.14 eV, in 122 cases, and in r²SCAN+rVV10 by a mean 0.02 eV (1% of their mean size) and at most 0.15 eV, in 122 cases. It didn't repeat the formation energies.", "On lattice sites, a larger slab moved those differences in rev-vdW-DF2 by a mean 0.11 eV (13% of their mean size) and at most 0.53 eV, in 18 cases, and the formation energies by a mean 0.09 eV (5% of their mean size) and at most 0.59 eV, in 20 cases.", "Between the atoms, a larger slab moved those differences in rev-vdW-DF2 by a mean 0.08 eV (4% of their mean size) and at most 0.37 eV, in 9 cases, and the formation energies by a mean 0.05 eV (4% of their mean size) and at most 0.20 eV, in 9 cases.", "With three times the starts, on the same potential, 1 of 119 states and 1 of 15 tops were new or over 0.05 eV lower."], "sites": [{"site_under_the_outermost_atoms_Å": 0.0, "outcome": "No minimum was found with the guest on that site. DFT's starts ended 3 with the guest over 2.4 Å from the site."}, {"site_under_the_outermost_atoms_Å": 2.2, "the_guest_lies": "beside or over the vacancy, rather than in it", "formation_energy_eV": {"rev-vdW-DF2": 2.98, "RPBE": 3.52, "BEEF-vdW": 3.38, "r²SCAN+rVV10": 3.3, "range": "0.54 eV, 16% of their mean size", "signs": "agree"}, "energy_over_that_at_4.4_Å_eV": {"rev-vdW-DF2": -0.09, "RPBE": -0.08, "BEEF-vdW": -0.1, "r²SCAN+rVV10": -0.12, "range": "0.04 eV, of values near zero", "signs": "agree"}, "in_rev-vdW-DF2": {"move_off_the_site_Å": 1.31, "height_over_the_clean_face's_outermost_atoms_Å": -1.24, "nearest_neighbours_Å": {"W": [2.1, 2.13, 2.13, 2.23, 2.23]}, "bader_charge_e": -1.17, "largest_move_of_a_film_atom_Å": 0.29, "it_and_its_neighbours_Å": "O 0.00 0.00 -1.24; W -0.90 -1.27 0.17; W 1.83 -0.18 -0.16; W -0.78 1.67 -0.16; W 0.54 -1.94 -2.19; W -2.01 -0.14 -2.19"}}, {"site_under_the_outermost_atoms_Å": 4.4, "the_guest_lies": "beside or over the vacancy, rather than in it", "formation_energy_eV": {"rev-vdW-DF2": 3.07, "RPBE": 3.6, "BEEF-vdW": 3.47, "r²SCAN+rVV10": 3.42, "range": "0.53 eV, 16% of their mean size", "signs": "agree"}, "in_rev-vdW-DF2": {"move_off_the_site_Å": 1.28, "height_over_the_clean_face's_outermost_atoms_Å": -4.46, "nearest_neighbours_Å": {"W": [2.08, 2.18, 2.2, 2.2, 2.25]}, "bader_charge_e": -1.17, "largest_move_of_a_film_atom_Å": 0.18, "it_and_its_neighbours_Å": "O 0.00 0.00 -4.46; W 1.70 -1.20 -4.46; W 0.23 -0.16 -6.62; W -1.04 -1.94 -4.44; W 1.48 1.63 -4.44; W 0.22 -0.16 -2.23"}}], "run_times": ["rev-vdW-DF2 single points on a crystal at several volumes in VASP (1 atoms): 403 s on 16 vCPUs (AMD EPYC).", "RPBE single points on a crystal at several volumes in VASP (1 atoms): 21 s on 16 vCPUs (AMD EPYC).", "BEEF-vdW single points on a crystal at several volumes in VASP (1 atoms): 228 s on 16 vCPUs (Intel Xeon).", "r²SCAN+rVV10 single points on a crystal at several volumes in VASP (1 atoms): 94 s on 16 vCPUs (AMD EPYC).", "a search with the learned potential PET-MAD, 4 runs (48 atoms): 35 to 74 s each on 16 vCPUs (AMD EPYC).", "rev-vdW-DF2 relaxation of a slab in VASP, with the learned potential PET-MAD choosing the steps, 9 runs (48 atoms): 717 to 4,309 s each on 16 vCPUs (AMD EPYC).", "rev-vdW-DF2 single point on a slab in VASP, with Bader's charges by critic2, 5 runs (48 atoms): 513 to 1,326 s each on 16 vCPUs (AMD EPYC).", "RPBE, BEEF-vdW and r²SCAN+rVV10 single points on a slab in VASP, 3 runs (48 atoms): 2,176 to 3,540 s each on 16 vCPUs (AMD EPYC, Intel Xeon).", "rev-vdW-DF2 test for spin in VASP, 3 runs (48 atoms): 1,117 to 6,610 s each on 16 vCPUs (AMD EPYC, Intel Xeon).", "rev-vdW-DF2 relaxation of a molecule, and its single points in four functionals, in VASP, 2 runs (2 to 3 atoms): 132 to 209 s each on 16 vCPUs (AMD EPYC)."]}